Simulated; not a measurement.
{"formula": "Tl2V3Br8", "space_group": "C2/m", "property": "Bader charges", "method": {"name": "r²SCAN+U+rVV10 (U = 1 eV on V), with Bader's analysis of the density", "program": "our DFT code", "known_error": "In our tests on over 100 crystals, our DFT code's and VASP's mean charges of an element differed by 0.01 e in the median, and by about 0.3 e at most, in perchlorates, where our DFT code's match a calculation with all the electrons."}, "notes": ["A Bader charge is not an oxidation state: in a salt it's usually smaller, and in an alloy it also counts how the atoms share the space.", "Our own script averages the atoms' charges, and gives any maximum of the density on a bond between two like atoms of a non-metal or metalloid to those atoms.", "The values leave out spin–orbit coupling.", "The remaining notes are on the crystal's structure and ground state.", "In our tests on five chlorides and bromides, the gap in r²SCAN with a U was up to 1.5 eV too narrow.", "With spin–orbit coupling a gap in r²SCAN+U+rVV10 is usually too narrow, so it needn't be nearer the real one than the gap without.", "r²SCAN+U+rVV10 can choose the wrong magnetic order, or give one to a crystal that really has none."], "caution": "The crystal's structure or ground state is in some doubt; see the notes after the results.", "structure": {"cell": {"a": 15.881, "b": 7.701, "c": 6.784, "beta": 106.47}, "sites": [["Tl", "4i", 0.2604, 0, 0.8337], ["V", "2a", 0, 0, 0], ["V", "4h", 0, 0.2538, 0.5], ["Br", "4i", 0.0971, 0, 0.3935], ["Br", "4i", 0.3954, 0, 0.5613], ["Br", "8j", 0.0946, 0.2412, 0.8898]], "relaxed_in": "r²SCAN+U+rVV10 (U = 1 eV on V)", "starting_structure": "a calculated one from the Alexandria database"}, "values": {"mean_charges_e": {"Tl": 0.71, "V": 1.35, "Br": -0.69}, "mean_basin_volumes_Å3": {"Tl": 33.2, "V": 12.3, "Br": 34.9}}, "ground_state": {"method": "r²SCAN+U+rVV10", "program": "our DFT code", "energy_above_hull_meV_per_atom": 58, "magnetic_order": "ferrimagnetic", "kind_of_order_is_decided_in_this_method": false}, "notes_on_the_results": {"notes": ["The basins leave out 4% of the cell, where the density is under 0.001 electrons per bohr³.", "The remaining notes are on the crystal's structure and ground state.", "The magnetic order is undecided, since the lowest states are too close to rank with confidence.", "The gap depends on the order: in r²SCAN+U+rVV10 and on the same k-points, another state, with opposed spins and no net moment, has a gap that is 0.08 eV narrower.", "In its magnetic order, a distortion shifts atoms by up to 0.01 Å, which is averaged out in the structure that is given."]}, "run_times": {"this_property": ["Our DFT code, r²SCAN+U+rVV10 single point with Bader charges (13 atoms, 120 k-points, spin-polarised): 75 s on 16 vCPUs (Intel Xeon)."]}}